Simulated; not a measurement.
{"formula": "Na2BeSiO4", "space_group": "P2_1/c", "property": "electric field gradients and quadrupole couplings", "method": {"name": "r²SCAN", "program": "dft", "known_error": "In our tests on 74 crystals, 83 quadrupole couplings of various elements lay typically 10% from the measured ones, and within 25% four times in five, though small ones can be far off."}, "notes": ["The gradients are for atoms at rest. Vzz is the tensor's principal value of largest size. A coupling is the size of eQVzz/h, for the isotope's tabulated quadrupole moment Q (Stone, IAEA, INDC(NDS)-0833, 2021). A site's number counts its element's sites in the structure's order.", "The remaining notes are on the crystal's structure and ground state.", "The gap in r²SCAN is typically 20 to 30% too narrow, by our tests."], "caution": "Some of these results are doubtful; see the notes after them.", "structure": {"cell": {"a": 7.023, "b": 4.938, "c": 9.896, "beta": 90.03}, "sites": [["Na", "4e", 0.0015, 0.2097, 0.1102], ["Na", "4e", 0.2642, 0.6837, 0.1397], ["Be", "4e", 0.499, 0.6582, 0.412], ["Si", "4e", 0.278, 0.156, 0.3419], ["O", "4e", 0.0605, 0.2354, 0.3756], ["O", "4e", 0.3143, 0.6635, 0.8787], ["O", "4e", 0.3174, 0.207, 0.1807], ["O", "4e", 0.4385, 0.168, 0.9254]], "relaxed_in": "r²SCAN", "starting_structure": "a calculated one from the Materials Project"}, "values": {"sites": {"Na1": {"Vzz_1e21_V_per_m2": -0.87, "asymmetry": 0.81, "Vzz_axis": "towards a neighbouring O", "isotope": "23Na", "quadrupole_coupling_size_MHz": 2.18, "highest_NQR_line_MHz": 1.2}, "Na2": {"Vzz_1e21_V_per_m2": -1.23, "asymmetry": 0.29, "Vzz_axis": "at 16° to its shortest bond (to O)", "isotope": "23Na", "quadrupole_coupling_size_MHz": 3.09, "highest_NQR_line_MHz": 1.57}, "Be": {"Vzz_1e21_V_per_m2": 0.27, "asymmetry": 0.86, "isotope": "9Be", "quadrupole_coupling_size_MHz": 0.349, "highest_NQR_line_MHz": 0.195}, "Si": {"Vzz_1e21_V_per_m2": -1.93, "asymmetry": 0.44}, "O1": {"Vzz_1e21_V_per_m2": 4.18, "asymmetry": 0.16, "isotope": "17O", "quadrupole_coupling_size_MHz": 2.59, "highest_NQR_line_MHz": 0.773}, "O2": {"Vzz_1e21_V_per_m2": 5.23, "asymmetry": 0.15, "isotope": "17O", "quadrupole_coupling_size_MHz": 3.24, "highest_NQR_line_MHz": 0.967}, "O3": {"Vzz_1e21_V_per_m2": 5.07, "asymmetry": 0.24, "isotope": "17O", "quadrupole_coupling_size_MHz": 3.14, "highest_NQR_line_MHz": 0.931}, "O4": {"Vzz_1e21_V_per_m2": 5.45, "asymmetry": 0.71, "isotope": "17O", "quadrupole_coupling_size_MHz": 3.37, "highest_NQR_line_MHz": 0.935}}}, "ground_state": {"method": "r²SCAN", "program": "dft", "energy_above_hull_meV_per_atom": 0, "magnetic_order": "none"}, "notes_on_the_results": {"notes": ["Where the asymmetry is near 1, Vzz's sign and axis say little."]}, "run_times": {"this_property": ["r²SCAN single point with electric field gradients (32 atoms, 108 k-points): 7 s on 16 vCPUs (AMD EPYC)."]}}